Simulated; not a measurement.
{"formula": "RbLaW2O8", "space_group": "C2/m", "property": "point defect", "of": {"defect": "O vacancy", "site": ["O", "4i", 0.4859, 0, 0.6547]}, "method": {"name": "DD-RSH-CAM supercell at one k-point, with the atoms held where r²SCAN left them after a search in PBEsol, and corrected for its size", "program": "VASP 6.6.1, with our DFT code for the band gap and the permittivities, and pydefect 0.10.1 for the correction", "known_error": "Seven anion vacancies' levels were 0.2 eV from measured ones on average."}, "notes": ["The remaining notes are on the crystal's structure and ground state.", "In a wide-gap oxide of Ti, V, Nb, Ta, Mo or W, the gap in r²SCAN is typically 0 to 15% below the measured edge of absorption, by our tests."], "caution": "Some of these results are doubtful; see the notes after them.", "values": {"host_band_gap_eV": 6.7, "stable_charges": [2, 1, 0, -2], "further_charges_may_be_stable": true, "transition_levels": [{"charges": "+2/+1", "above_valence_band_eV": 4.04, "below_conduction_band_eV": 2.66}, {"charges": "+1/0", "above_valence_band_eV": 4.41, "below_conduction_band_eV": 2.29}, {"charges": "0/-2", "above_valence_band_eV": 5.71, "below_conduction_band_eV": 0.99}]}, "structure": {"cell": {"a": 10.39, "b": 10.941, "c": 7.682, "beta": 126.03}, "sites": [["Rb", "4i", 0.1853, 0, 0.5322], ["La", "4g", 0, 0.1973, 0], ["W", "4h", 0, 0.3369, 0.5], ["W", "4i", 0.3024, 0, 0.0672], ["O", "4i", 0.0836, 0, 0.9084], ["O", "4i", 0.4859, 0, 0.6547], ["O", "8j", 0.0438, 0.2389, 0.3571], ["O", "8j", 0.1667, 0.3745, 0.0519], ["O", "8j", 0.2154, 0.3743, 0.7307]], "relaxed_in": "r²SCAN", "starting_structure": "a measured one from the Crystallography Open Database"}, "ground_state": {"method": "r²SCAN", "program": "our DFT code", "energy_above_hull_meV_per_atom": 0, "magnetic_order": "none"}, "notes_on_the_results": {"notes": ["Charges from +2 to −2 were calculated, in a supercell of 96 atoms whose images lie 10.9 Å apart. There, at one mean-value k-point, away from Γ, VASP relaxed 13 defect structures with PBEsol, and then, with r²SCAN, the best at each charge that the defect held. A relaxation stops, often at its first step in the second functional, once it is predicted to gain under 4 meV more in the first or 8 meV in the second, and that gain is counted. One that runs out of steps may have up to 50 meV left. The size correction (after Kumagai and Oba) uses a static permittivity of 12.3 to 14.2 by axis. Of three sites it is on the one that is lowest at a charge of +2, by 0.12 and 0.38 eV in PBEsol. Its other charges were started only there, and on another site its levels may differ. Of the five sites that O has, only three were calculated.", "VASP then ran DD-RSH-CAM on five of the defect's structures and on the perfect cell, with the atoms held. Those are the states that were stable in r²SCAN or might become so, and the hybrid hasn't tested any other charge. The valence-band top is the perfect cell's highest level, moved by r²SCAN's step from its k-point to the true top, and the gap of 6.7 eV is DD-RSH-CAM's by our DFT code. These values leave out spin–orbit coupling, which narrows the ground state's gap by 0.08 eV. DD-RSH-CAM's share of exact exchange falls from 100% at short range to 26% at long range, which is the inverse of the crystal's electronic permittivity, and is half way between at 0.3 Å. Where a band edge is made of d levels whose shell isn't full, DD-RSH-CAM's gap can be far too wide: by 1 to 3 eV in the monoxides from MnO to NiO (Liu et al., 2020, J. Phys.: Condens. Matter 32, 015502). In our tests it is 0.7 eV too wide in TiO₂, whose shell is empty, and in LiCoO₂, whose cobalt has no moment, it is 6.5 eV where HSE06 gives 4.2.", "As the Fermi level rises through the gap, the defect's charge goes from +2 to +1, then 0, then −2. (+2/+1) lies 4.04 eV above the valence-band top and 2.66 eV below the conduction-band bottom. (+1/0) lies 4.41 eV above the valence-band top and 2.29 eV below the conduction-band bottom. (0/−2) lies 5.71 eV above the valence-band top and 0.99 eV below the conduction-band bottom. It takes more than one electron at once, but there the charge −1 lies 0.02 eV higher, so near that a negative U isn't shown.", "Counting from the valence-band top, the study from r²SCAN's energies, in HSE06's gap of 5.2 eV, has (+2/+1) at 3.03 eV; (+1/0) at 3.34 eV; (0/−1) at 4.54 eV; (−1/−2) at 4.66 eV. That puts (+2/+1) 2.17 eV, (+1/0) 1.86 eV, (0/−1) 0.66 eV and (−1/−2) 0.53 eV below HSE06's conduction-band bottom.", "At a charge of +2, its 3 nearest W (at first 1.97 to 2.20 Å away) move about 0.15 Å outwards. At a charge of +1, with one unpaired electron and 54% of the atoms' spin on one W, its 3 nearest W (at first 1.97 to 2.20 Å away) move about 0.1 Å outwards. At a charge of 0, its 3 nearest W (at first 1.97 to 2.20 Å away) move by under 0.05 Å on average. At a charge of −2, its 3 nearest W (at first 1.97 to 2.20 Å away) move by up to 0.3 Å inwards.", "In the study in r²SCAN, the last electron at a charge of −2 is bound hardly more deeply, if at all, than one that traps itself in the perfect crystal, which gains 0.73 eV with its self-interaction avoided. So it may belong or pass to the host, and that charge may not be stable.", "Another form of this crystal is 2 meV per atom lower, so this one may be unstable to a distortion that this supercell can't hold."]}, "run_times": {"this_property": ["Our DFT code, r²SCAN DFPT permittivity and Born charges with their ground state (24 atoms, 3×3×3 k-mesh, further k-points of its own for the field's response): 16 s on 16 vCPUs (AMD EPYC).", "Our DFT code, RPA@r²SCAN dielectric matrix at one q-point with its ground state (24 atoms, 1 k-point, 1,473 empty bands, 150 eV screening cutoff): 15 s on 16 vCPUs (AMD EPYC).", "Our DFT code, DD-RSH-CAM single point (24 atoms, 16 k-points): 2.0 min on 16 vCPUs (Intel Xeon).", "Our DFT code, DD-RSH-CAM's screened stand-in single point with band energies (24 atoms, 16 k-points, bands at 4 k-points): 2.8 min on 16 vCPUs (Intel Xeon).", "Our DFT code, r²SCAN single point (24 atoms, 3×3×3 k-mesh): 12 s on 4 vCPUs (Intel Xeon 6975P-C).", "Our DFT code, HSE06 single point with band energies (24 atoms, 16 k-points, bands at 4 k-points): 57 s on 16 vCPUs (AMD EPYC).", "Our DFT code, r²SCAN single point with band energies (24 atoms, 60 k-points, bands at 4 k-points): 9 s on 16 vCPUs (Intel Xeon).", "Our DFT code, r²SCAN DFPT Γ-point phonons, permittivity and Born charges with their ground state (24 atoms, 3×3×3 k-mesh, further k-points of its own for the field's response): 6 s on one H100 GPU.", "pydefect, finite-size charge corrections, 19 runs: 1 to 3 s each on 4 vCPUs, summing to 42 s.", "Its runs, timed or not, include those on the perfect crystal, and the semilocal search for the defect's structures."]}}